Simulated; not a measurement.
{"formula": "C11H16Cu3N6OS3", "space_group": "P-1", "property": "Bader charges", "method": {"name": "r²SCAN+rVV10, with Bader's analysis of the density", "program": "our DFT code", "known_error": "In our tests on over 100 crystals, our DFT code's and VASP's mean charges of an element differed by 0.01 e in the median, and by about 0.3 e at most, in perchlorates, where our DFT code's match a calculation with all the electrons."}, "notes": ["Sites are numbered by element in the order of the structure's list, and are given only where an element's atoms differ by 0.05 e or more.", "A Bader charge is not an oxidation state: in a salt it's usually smaller, and in an alloy it also counts how the atoms share the space.", "Our own script averages the atoms' charges, and gives any maximum of the density on a bond between two like atoms of a non-metal or metalloid to those atoms.", "The remaining notes are on the crystal's structure and ground state.", "r²SCAN binds monovalent Cu in oxides too weakly against divalent Cu and the metal, by about 0.1 eV for each Cu atom in our test against measurement. So it makes Cu₂O unstable against CuO and Cu, though the real one is stable.", "Without a U, the gap in r²SCAN+rVV10 of a compound with moments on an open d shell can be several times too narrow.", "r²SCAN+rVV10 can choose the wrong magnetic order, or give one to a crystal that really has none."], "values": {"mean_charges_e": {"Cu": 0.8, "C": 0.38, "O": -0.64, "N": -1.19, "H": 0.05, "S": 0.14}, "charges_of_unlike_sites_e": {"Cu1": 1.04, "Cu2": 0.62, "Cu3": 0.74, "C1": -0.01, "C2": 0.59, "C3": 0.29, "C4": 0.7, "C5": 0.31, "C6": 0.58, "C7": -0.04, "C8": 0.35, "C9": 0.29, "C10": 0.56, "C11": 0.55, "N1": -0.56, "N2": -1.29, "N3": -1.08, "N4": -1.4, "N5": -1.41, "N6": -1.42, "H1": 0.04, "H2": 0.08, "H3": 0.05, "H4": 0.03, "H5": 0.06, "H6": 0.03, "H7": 0.04, "H8": 0.07, "H9": 0.07, "H10": 0.06, "H11": 0.05, "H12": 0.06, "H13": 0.07, "H14": 0.03, "H15": 0.02, "H16": 0.04}, "mean_basin_volumes_Å3": {"Cu": 13.4, "C": 9.1, "O": 13.6, "N": 14.5, "H": 6.6, "S": 27.2}}, "structure": {"cell": {"a": 9.746, "b": 9.982, "c": 10.398, "alpha": 96.26, "beta": 102.42, "gamma": 114.22}, "sites": [["Cu", "2i", 0.0893, 0.2016, 0.0628], ["Cu", "2i", 0.3576, 0.8896, 0.4517], ["Cu", "2i", 0.3958, 0.0741, 0.9902], ["C", "2i", 0.0427, 0.1028, 0.6472], ["C", "2i", 0.0891, 0.1686, 0.7933], ["C", "2i", 0.0945, 0.3507, 0.3289], ["C", "2i", 0.187, 0.3273, 0.8563], ["C", "2i", 0.2225, 0.5116, 0.19], ["C", "2i", 0.2354, 0.8482, 0.1485], ["C", "2i", 0.2702, 0.4331, 0.7776], ["C", "2i", 0.2879, 0.5135, 0.0695], ["C", "2i", 0.3415, 0.3693, 0.3063], ["C", "2i", 0.4, 0.1215, 0.7097], ["C", "2i", 0.3953, 0.7897, 0.7259], ["O", "2i", 0.0527, 0.0573, 0.1733], ["N", "2i", 0.0422, 0.0841, 0.8781], ["N", "2i", 0.1934, 0.3656, 0.9809], ["N", "2i", 0.1935, 0.3704, 0.2374], ["N", "2i", 0.2586, 0.8551, 0.2647], ["N", "2i", 0.3953, 0.1144, 0.8205], ["N", "2i", 0.4881, 0.8285, 0.8321], ["H", "2i", 0.0145, 0.6473, 0.7215], ["H", "2i", 0.0853, 0.9512, 0.3931], ["H", "2i", 0.0815, 0.0156, 0.631], ["H", "2i", 0.0929, 0.1872, 0.5909], ["H", "2i", 0.0668, 0.2418, 0.3554], ["H", "2i", 0.1092, 0.514, 0.1585], ["H", "2i", 0.1554, 0.4409, 0.4206], ["H", "2i", 0.1864, 0.453, 0.7031], ["H", "2i", 0.2829, 0.604, 0.0209], ["H", "2i", 0.3006, 0.6097, 0.2726], ["H", "2i", 0.3272, 0.3844, 0.7206], ["H", "2i", 0.3566, 0.5418, 0.842], ["H", "2i", 0.3146, 0.2631, 0.3379], ["H", "2i", 0.4115, 0.5356, 0.1008], ["H", "2i", 0.4064, 0.4634, 0.395], ["H", "2i", 0.4135, 0.3778, 0.238], ["S", "2i", 0.201, 0.8395, 0.9851], ["S", "2i", 0.2596, 0.7258, 0.5806], ["S", "2i", 0.4053, 0.1329, 0.5543]], "relaxed_in": "r²SCAN+rVV10", "starting_structure": "a measured one from the Crystallography Open Database"}, "ground_state": {"method": "r²SCAN+rVV10", "program": "our DFT code", "energy_above_hull_meV_per_atom": 258, "magnetic_order": "antiferromagnetic"}, "notes_on_the_results": {"notes": ["The basins leave out 2% of the cell, where the density is under 0.001 electrons per bohr³.", "The remaining notes are on the crystal's structure and ground state.", "Its volume ends 6% smaller than in the measured structure from which it began. The calculation leaves out thermal and zero-point expansion."]}, "run_times": {"this_property": ["Our DFT code, r²SCAN+rVV10 single point with Bader charges (80 atoms, 48 k-points, spin-polarised): 6.8 min on 16 vCPUs (AMD EPYC)."]}}